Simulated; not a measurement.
{"material": "amorphous As₄₃Te₃₂Se₂₅", "nominal_atomic_percent": {"As": 43.0, "Se": 25.0, "Te": 32.0}, "how_its_cells_were_made": "A learned potential (a NEP) cooled 6 melts of about 99 atoms (starting temperature 1200 K) at 0.7 K/ps, under 0.3 GPa, and another, PET-MAD, annealed them. VASP, in r²SCAN+rVV10 without spin, then relaxed each glass's atoms and volume at 0 K. The melts were cooled under a load, which was chosen to bring six trial glasses near their measured densities. So fast a quench leaves more disorder than a real glass has, and the composition may really crystallise or unmix.", "cell": "Number 4 of 6. One cell's values scatter about the glass's.", "atoms_in_the_cell": {"As": 42, "Se": 25, "Te": 32}, "structure": {"method": "A learned potential's quench, last relaxed in r²SCAN+rVV10 by our DFT code.", "cubic_cell_side_angstrom": 14.526, "positions_angstrom": {"As": [[5.65, 1.28, 13.89], [12.07, 11.44, 10.15], [2.23, 1.33, 9.65], [14.3, 9.65, 6.79], [4.14, 12.17, 13.23], [12.85, 5.66, 9.35], [12.12, 12.71, 2.42], [2.53, 10.54, 14.24], [4.75, 3.56, 14.34], [4.22, 12.56, 5.37], [5.34, 5.44, 7.75], [0.01, 2.04, 10.64], [8.73, 11.97, 5.21], [2.89, 3.45, 12.65], [0.49, 5.23, 1.83], [5.88, 5.41, 3.33], [3.61, 10.38, 2.02], [13.89, 13.17, 11.89], [5.27, 9.02, 10.55], [0.34, 8.61, 1.06], [4.66, 3.27, 3.5], [11.48, 9.16, 9.36], [6.55, 8.43, 5.75], [9.06, 2.13, 7.76], [10.9, 0.31, 10.82], [9.31, 5.37, 3.36], [2.51, 1.39, 6.21], [13.33, 1.38, 2.88], [11.5, 3.17, 5.41], [11.8, 14.01, 13.03], [2.97, 14.04, 14.44], [8.87, 11.46, 1.65], [11.79, 3.4, 9.48], [11.91, 10.12, 6.2], [4.22, 6.49, 1.79], [13.92, 2.88, 4.86], [12.66, 12.63, 8.04], [13.19, 14.46, 9.85], [12.74, 5.24, 13.02], [7.41, 10.05, 12.82], [10.95, 2.21, 3.17], [4.88, 9.42, 7.34]], "Se": [[9.82, 4.31, 8.45], [3.13, 3.17, 1.57], [7.6, 4.58, 1.85], [5.3, 8.65, 1.97], [7.23, 11.32, 3.5], [5.36, 8.76, 12.97], [13.8, 8.66, 8.93], [7.32, 6.79, 7.35], [11.18, 4.41, 2.11], [3.12, 4.28, 4.99], [3.93, 1.78, 11.3], [2.9, 2.98, 8.06], [1.16, 12.48, 0.36], [13.05, 13.93, 4.26], [9.22, 7.71, 2.85], [0.48, 0.75, 12.6], [10.99, 1.16, 6.66], [6.63, 11.0, 10.69], [3.31, 10.34, 5.71], [9.83, 13.58, 2.43], [1.69, 9.29, 3.0], [1.38, 6.67, 0.09], [14.37, 5.29, 11.24], [0.35, 11.89, 7.49], [14.39, 5.02, 7.64]], "Te": [[3.42, 7.26, 7.77], [3.4, 13.82, 7.58], [2.67, 6.73, 3.98], [7.09, 12.96, 7.05], [9.35, 1.34, 14.49], [13.92, 3.51, 0.12], [14.23, 9.48, 12.27], [5.92, 0.96, 6.47], [6.99, 12.18, 14.44], [3.35, 5.67, 11.28], [11.19, 3.31, 12.04], [8.75, 7.2, 11.1], [4.43, 13.71, 2.15], [9.26, 8.22, 0.34], [8.28, 5.89, 13.52], [11.89, 10.33, 3.54], [11.22, 7.55, 6.07], [14.46, 1.11, 6.67], [13.63, 6.43, 5.43], [9.78, 12.69, 9.78], [2.22, 13.52, 3.86], [2.79, 12.45, 10.98], [11.52, 8.02, 11.73], [10.6, 11.71, 13.32], [12.87, 10.55, 14.42], [13.12, 7.04, 2.31], [8.53, 9.86, 6.82], [5.91, 5.3, 10.4], [2.71, 9.82, 10.24], [7.03, 0.92, 1.58], [7.65, 2.47, 12.58], [7.83, 2.81, 5.55]]}}, "density": {"method": "The volume that VASP's r²SCAN+rVV10 gave after the learned potential's quench.", "known_error": "It was about 4% under the measured density in 32 chalcogenide glasses and films.", "g_per_cm3": 4.99}, "thermal_conductivity": {"method": "Calculated by the harmonic theory of Allen and Feldman, in r²SCAN+rVV10 without spin, by our plane-wave PAW DFT code. That relaxed the cell's atoms again at its volume, to 0.003 eV/Å, and found its force constants by perturbation theory, at 300 eV and Γ. They were interpolated to 4×4×4 wavevectors. The long-ranged forces of the Born charges are left out in this cell, where the filled and empty levels at that k-point, which may be a defect's, lie within 0.5 eV, and the levels there are smeared by 0.05 eV. A mode's diffusivity sums its couplings to the others by the heat flux, and we gave that sum's delta function a Gaussian's standard deviation of 0.33 meV, which is four spacings of the lower half of the modes. The modes have Bose–Einstein statistics, and the structure is frozen at every temperature. Anharmonicity, the long free paths of sound waves, any electrons' heat and a film's interfaces are left out.", "known_error": "It usually reads low, and it failed its check on changes. For about 35 chalcogenide glasses and films at room temperature, it gave a median of about 0.75 of the measured value, and 0.6 to 1.15 for eight in ten. Most bulk selenides read about 0.7, as did Ge₂Sb₂Te₅, the best-measured film, while one laboratory's films and two Te-rich glasses mostly read high. It followed the changes among bulk Ge–Ga–Se glasses, but among like tellurides it did worse than assuming none. Other temperatures are unchecked, and many such glasses soften or crystallise below 600 K.", "at_300_k_w_per_m_k": 0.132, "along_x_y_and_z_at_300_k_w_per_m_k": [0.123, 0.137, 0.135], "by_temperature_w_per_m_k": {"100 K": 0.123, "150 K": 0.128, "200 K": 0.13, "250 K": 0.131, "300 K": 0.132, "400 K": 0.132, "500 K": 0.132, "600 K": 0.133}}, "run_times": ["r²SCAN+rVV10 relaxation, perturbation theory and Allen–Feldman sums in our DFT code (99 atoms): 1,128 s on 16 vCPUs (AMD EPYC)."]}